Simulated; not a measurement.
{"formula": "HfZrZn2", "space_group": "P4/mmm", "property": "relaxed structure and formation energy", "method": {"name": "r²SCAN", "program": "dft", "known_error": "On alloys and other crystals with few anions or none in our tests, it missed measured formation enthalpies by 0.05 eV per atom and volumes by 1.5% on average. Its competing phases and elements may have used any of our builds. Put on one zero, their energies agreed within 0.13 meV per atom in nine of ten, but about one magnetic run in fifty ended in another state."}, "notes": ["A learned potential took the relaxation's first steps, and DFT finished it. No distortion of lower symmetry was looked for, except any that an order of spins or orbitals brings, so the crystal may be unstable against one.", "The values with spin–orbit coupling rest on a further run, with no atom moved. All the others leave it out.", "The hull is built from a list of measured and predicted phases of these elements, in the same method. Most of those were relaxed by a learned potential and then loosely by DFT, which in a few left the potential's cell as it was.", "In our tests the cohesive energies of 22 transition metals missed by 0.4 eV per atom on average, and a compound carries its elements' errors in proportion.", "The states at the Fermi level are averaged over about 0.1 eV.", "The formation energy is relative to hcp Hf, ω-Zr (lower in r²SCAN than its usual form) and hcp Zn."], "structure": {"cell": {"a": 3.299, "c": 6.613}, "sites": [["Hf", "1a", 0, 0, 0], ["Zr", "1b", 0, 0, 0.5], ["Zn", "2h", 0.5, 0.5, 0.2428]], "relaxed_in": "r²SCAN", "before_relaxation": {"source": "a calculated one from the Alexandria database", "space_group": "P4/mmm", "cell": {"a": 3.318, "c": 6.664}, "sites": [["Hf", "1a", 0, 0, 0], ["Zr", "1b", 0, 0, 0.5], ["Zn", "2h", 0.5, 0.5, 0.2435]]}}, "values": {"formation_energy_eV_per_atom": -0.282, "energy_above_hull_meV_per_atom": 15, "cohesive_energy_eV_per_atom": 4.03, "band_gap_eV": 0.0, "states_at_fermi_level_per_eV_per_atom": 0.18, "unenhanced_sommerfeld_coefficient_mJ_per_K2_per_mol_of_atoms": 0.42, "density_g_per_cm3": 9.24, "volume_Å3_per_atom": 17.99, "magnetic_order": "none", "formation_energy_with_spin_orbit_eV_per_atom": -0.283, "band_gap_with_spin_orbit_eV": 0.0, "states_at_fermi_level_with_spin_orbit_per_eV_per_atom": 0.18, "dimensions_of_bonding": 3, "is_polar": false, "nearest_neighbours_Å": {"Hf–Zn": 2.83, "Zr–Zn": 2.89}, "neighbours": {"Hf": "8 Zn at 2.83 Å, 4 Hf at 3.30 Å and 2 Zr at 3.31 Å", "Zr": "8 Zn at 2.89 Å, 4 Zr at 3.30 Å and 2 Hf at 3.31 Å", "Zn": "4 Hf at 2.83 Å, 4 Zr at 2.89 Å and 5 Zn (1 at 3.21 and 4 at 3.30 Å)"}, "lowest_mixture_of_other_formulas": [{"formula": "Hf2Zn", "space_group": "I4/mmm", "share_of_atoms": 0.375, "formation_energy_eV_per_atom": -0.202, "structure_is_from": "the Materials Project"}, {"formula": "ZrZn2", "space_group": "Fd-3m", "share_of_atoms": 0.375, "formation_energy_eV_per_atom": -0.374, "structure_is_from": "the Materials Project"}, {"formula": "ZrZn", "space_group": "Pm-3m", "share_of_atoms": 0.25, "formation_energy_eV_per_atom": -0.322, "structure_is_from": "the Materials Project"}], "energy_above_that_mixture_meV_per_atom": 15}, "notes_on_the_results": {"notes": ["Another structure of this formula, one from the Materials Project in space group Fm-3m, lies 4 meV per atom above the crystal, which counts as a tie, and has nearly the same volume.", "No lower state came from starting with parallel or opposed spins.", "Its electrons could fill whole bands, but these overlap the next by at least 0.72 eV."]}, "run_times": {"relaxation_and_ground_state": ["The learned potential PET-MAD, first guess at the structure, which DFT may not use (4 atoms): 10 s on 4 vCPUs (AMD EPYC).", "r²SCAN single point, 11 runs: from 6 s (4 atoms, 486 k-points, light settings) to 18 s (8 atoms, 216 k-points, spin-polarised, light settings) on 4 vCPUs (AMD EPYC), summing to 1.8 min.", "r²SCAN relaxation (4 atoms, 512 k-points, 4 steps): 10 s on 4 vCPUs (AMD EPYC).", "r²SCAN relaxation (4 atoms, 2,744 k-points, 5 steps): 13 s on 16 vCPUs (AMD EPYC).", "r²SCAN single point with band energies, 3 runs (4 atoms, 576 k-points): from 6 s (bands at 27 k-points) to 12 s (bands at 269 k-points) on 4 vCPUs (AMD EPYC), summing to 26 s.", "r²SCAN single point with band energies (4 atoms, 576 k-points, bands at 877 k-points): 7 s on 16 vCPUs (AMD EPYC).", "r²SCAN single point with density of states (4 atoms, 2,000 k-points): 16 s on 4 vCPUs (AMD EPYC).", "r²SCAN+SOC single point with density of states (4 atoms, 2,000 k-points): 17 s on 16 vCPUs (AMD EPYC).", "Together these used 21 vCPU-minutes."]}}